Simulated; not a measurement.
{"formula": "BaAgSF", "space_group": "P4/nmm", "property": "point defect", "of": {"defect": "S vacancy"}, "method": {"name": "HSE06 supercell at one k-point, with the atoms held where r²SCAN left them after a search in PBEsol, and corrected for its size", "program": "VASP 6.6.1, with our DFT code for the band gap and the permittivities, and pydefect 0.10.1 for the correction", "known_error": "Seven anion vacancies' levels were 0.5 eV from measured ones on average."}, "notes": ["Charges from +2 to 0 were calculated, in a supercell of 48 atoms whose images lie 9.5 Å apart. There, at one mean-value k-point, away from Γ, VASP relaxed six defect structures with PBEsol, and then, with r²SCAN, the best at each charge that the defect held. A relaxation stops, often at its first step in the second functional, once it is predicted to gain under 4 meV more in the first or 8 meV in the second, and that gain is counted. One that runs out of steps may have up to 50 meV left. The size correction (after Kumagai and Oba) uses a static permittivity of 12.3 to 17.7 by axis.", "The remaining notes are on the crystal's structure and ground state.", "r²SCAN puts Cu's and Ag's filled d levels too high, so such a compound's gap is typically 0.6 to 1.1 eV too narrow, and can close."], "caution": "Some of these results are doubtful; see the notes after them.", "values": {"host_band_gap_eV": 2.52, "stable_charges": [2, 0], "further_charges_may_be_stable": true, "transition_levels": [{"charges": "+2/0", "above_valence_band_eV": 0.95, "below_conduction_band_eV": 1.58}]}, "structure": {"origin_choice": 2, "cell": {"a": 4.245, "c": 9.37}, "sites": [["Ag", "2a", 0.75, 0.25, 0], ["Ba", "2c", 0.25, 0.25, 0.3339], ["S", "2c", 0.25, 0.25, 0.8239], ["F", "2b", 0.75, 0.25, 0.5]], "relaxed_in": "r²SCAN", "starting_structure": "a calculated one from the Materials Project"}, "ground_state": {"method": "r²SCAN", "program": "our DFT code", "energy_above_hull_meV_per_atom": 0, "magnetic_order": "none"}, "notes_on_the_results": {"notes": ["VASP then ran HSE06 on three of the defect's structures and on the perfect cell, with the atoms held. Those are the states that were stable in r²SCAN or might become so, and the hybrid hasn't tested any other charge. The valence-band top is the perfect cell's highest level, moved by r²SCAN's step from its k-point to the true top, and the gap of 2.5 eV is HSE06's by our DFT code.", "As the Fermi level rises through the gap, the defect's charge goes from +2 to 0. (+2/0) lies 0.95 eV above the valence-band top and 1.58 eV below the conduction-band bottom. It takes more than one electron at once, but there the charge +1 lies 0.01 eV higher, so near that a negative U isn't shown. No negative state was found to be stable in the gap.", "Counting from the valence-band top, the study from r²SCAN's energies, in the same gap, has (+2/0) at 0.87 eV.", "At a charge of +2, its 4 nearest Ag (at first 2.69 Å away) move about 0.25 Å outwards. At a charge of 0, its 4 nearest Ag (at first 2.69 Å away) move about 0.25 Å inwards.", "No run was made at a negative charge, since the search stops where PBEsol shows no level of the defect's own for more electrons, so such a state isn't ruled out.", "HSE06 often makes so wide a gap too narrow, by a few tenths of an eV or, in the widest, by over 2 eV, so levels may lie further from one edge or both than is given, and one just inside the true gap may be missed."]}, "run_times": {"this_property": ["Our DFT code, r²SCAN single point (8 atoms, 64 k-points): 4 s on 4 vCPUs (Intel Xeon 6975P-C).", "Our DFT code, HSE06 single point (8 atoms, 64 k-points): 10 s on 16 vCPUs (AMD EPYC).", "Our DFT code, r²SCAN single point with band energies (8 atoms, 147 k-points, bands at 4 k-points): 12 s on 4 vCPUs (Intel Xeon Platinum 8259CL).", "Our DFT code, r²SCAN DFPT Γ-point phonons, permittivity and Born charges with their ground state (8 atoms, 100 k-points, further k-points of its own for the field's response): 27 s on 16 vCPUs (AMD EPYC).", "pydefect, finite-size charge corrections, 8 runs: 2 to 4 s each on 4 vCPUs, summing to 26 s.", "Its runs, timed or not, include those on the perfect crystal, and the semilocal search for the defect's structures."]}}